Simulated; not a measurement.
{"formula": "Mg3Ga2Sn2", "space_group": "C2/m", "property": "Mössbauer parameters", "of": {"nucleus": "119Sn"}, "method": {"name": "r²SCAN", "program": "dft", "known_error": "In our tests its isomer shifts missed 27 measured ones by 0.12 mm/s on average, and its splittings were typically a quarter off, and too large for tin(II)."}, "notes": ["The parameters are for atoms at rest. Velocities are for the γ ray of 23.87 keV. The splitting has the sign of eQVzz, for the excited level's tabulated quadrupole moment Q of −132 mb (Stone, IAEA, INDC(NDS)-0833, 2021).", "The isomer shift is against CaSnO₃ or SnO₂, from the density at the nucleus by a straight line that is fitted to the measured shifts of 27 sites. How well it ranks similar crystals hasn't been tested.", "Spin–orbit coupling is left out, which can move the gradients at and beside Sn. In our tests it moved some heavy elements' by next to nothing, and Bi's in Bi₂Se₃ by over half.", "The remaining notes are on the crystal's structure and ground state.", "r²SCAN puts grey tin, the reference for Sn, about 0.1 eV per atom too far below white tin, the metal (against the real difference in Mehl et al., arXiv:2010.07168). So a metal's formation energy can be about 0.1 eV too high for each Sn atom, as our fit to measured intermetallics also finds, with a wide scatter. That changes its energy above the hull only where elemental Sn is a competing phase."], "values": {"sites": {"Sn": {"isomer_shift_mm_per_s": 2.01, "quadrupole_splitting_mm_per_s": -0.25, "Vzz_1e21_V_per_m2": 2.92, "asymmetry": 0.33, "Vzz_axis": "towards a neighbouring Mg"}}}, "structure": {"cell": {"a": 14.397, "b": 4.293, "c": 5.261, "beta": 92.54}, "sites": [["Mg", "2a", 0, 0, 0], ["Mg", "4i", 0.2804, 0, 0.2686], ["Ga", "4i", 0.0911, 0, 0.5156], ["Sn", "4i", 0.3696, 0, 0.7922]], "relaxed_in": "r²SCAN", "starting_structure": "a calculated one from the Alexandria database"}, "ground_state": {"method": "r²SCAN", "program": "dft", "energy_above_hull_meV_per_atom": 90, "magnetic_order": "none"}, "notes_on_the_results": {"notes": ["By Löwdin's projections, Sn's valence shell holds 1.54 s and 3.52 p electrons, of which the p orbital along the axis of Vzz holds 1.23 electrons, and the two across it 1.14 each on average. These counts move charge from anions to cations, so they compare only between sites with like neighbours, and to about 0.03 electron. In our tests an imbalance of under 0.2 electron followed the gradient poorly. In a few test crystals an s electron was worth about +3.6 mm/s of shift, and a p electron −0.4."]}, "run_times": {"this_property": ["r²SCAN single point with electric field gradients, 2 runs (7 atoms): 6 s (1,200 k-points) and 40 s (2,560 k-points) on 16 vCPUs.", "r²SCAN single point (7 atoms, 576 k-points): 15 s on 16 vCPUs (Intel Xeon).", "Together these used 16 vCPU-minutes."]}}